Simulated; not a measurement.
{"material": "In(101) on B-ended MgB₂(0001) (aluminium diboride structure)", "family": "metal films on borides", "design": {"metal": "In(101)", "substrate": "MgB2(0001):B"}, "interface": "In(101) on B-ended MgB₂(0001) (aluminium diboride structure)", "metal_structure": "body-centred tetragonal", "model": "A clean film on a clean face, at 0 K. It is strained to a common cell with at least six of its atoms to a layer, and never to a smaller one or a multiple of that, even where the two lattices match, so it usually meets the face at many different sites. The work of adhesion is the work to part them, or twice the metal's surface energy if that is less. The contact angle follows from it by the Young–Dupré equation.", "method": "r²SCAN+rVV10 with PAW at 450 eV, in the DFT code. The learned potential PET-MAD searched for the face's reconstruction and the film's placing, and DFT relaxed the lowest that it found, with the ceramic's lower half held and the film's outer layers rigid. There is no dipole correction. Each material's crystal and surface energy, and an insulator's band edges, were calculated once beforehand, and aren't among this design's timed runs.", "check_against_measurements": {"summary": "The work of adhesion was compared with published wetting, mostly read at second hand (Samsonov 1973, Passerone 2006 and 2007, and others). Nearly all is of liquid drops, whose works were divided by 0.78, the median ratio of the liquids' measured tensions to the calculated surface energies. On 18 pairs, changes were 1.21 J/m² off, against 1.36 for predicting none. All 18 were calculated to wet fully, though 13 were measured at over 90°, perhaps on oxidised faces. Each value is then twice the metal's surface energy, whatever the substrate. With one disputed pair, Cu on TiB₂, the method is no better than predicting no change. The height is unchecked. Those pairs are all on TiB₂, ZrB₂ and HfB₂, so the other borides are unchecked, as are films of Sb, Bi and compounds.", "properties": {"work of adhesion": {"bar": "missed, with an error in a change of 1.21 J/m² where at most 0.45 was allowed, and 55% of signs right where 80% were needed", "least_change_taken_as_resolved": "1.3 J/m²"}}}, "warnings": ["This face's ending names its highest atoms, or an ionic crystal's highest cation, which needn't make up its whole outer plane."], "work_of_adhesion_J_per_m2": 1.03, "work_to_part_J_per_m2": 2.34, "work_to_part_before_sides_relax_J_per_m2": 2.45, "work_to_part_by_PET_MAD_J_per_m2": 2.1, "contact_angle_degrees": 0, "metal_surface_energy_J_per_m2": 0.52, "ceramic_surface_energy_mean_of_both_faces_J_per_m2": 2.31, "first_layer_above_highest_ceramic_atom_angstrom": 2.2, "first_layer_to_nearest_ceramic_atom": {"In–Mg": {"least_angstrom": 3.7, "mean_angstrom": 4.1}, "In–B": {"least_angstrom": 2.37, "mean_angstrom": 2.43}}, "in_the_top_angstrom_of_a_cell_of_the_bare_face": "2 B", "area_angstrom2": 73.3, "film_principal_strains": [0.0256, -0.059], "angle_as_laid_between_film_shortest_in_plane_bond_and_face_shortest_repeat_degrees": 19.1, "k_mesh": [3, 3, 1], "crystals": ["MgB₂ is indexed in P6/mmm, with a = 3.067 Å, c = 3.504 Å, as DFT relaxed it. It started from the Crystallography Open Database's entry 1000026, which PET-MAD relaxed first."], "structure_relaxed_by_PET_MAD": {"cell_angstrom": [[-6.135, -5.313, 0.0], [4.601, -7.97, 0.0], [0.0, 0.0, 30.227]], "elements": ["Mg", "Mg", "Mg", "Mg", "Mg", "Mg", "Mg", "Mg", "Mg", "B", "B", "B", "B", "B", "B", "B", "B", "B", "B", "B", "B", "B", "B", "B", "B", "B", "B", "Mg", "Mg", "Mg", "Mg", "Mg", "Mg", "Mg", "Mg", "Mg", "B", "B", "B", "B", "B", "B", "B", "B", "B", "B", "B", "B", "B", "B", "B", "B", "B", "B", "Mg", "Mg", "Mg", "Mg", "Mg", "Mg", "Mg", "Mg", "Mg", "B", "B", "B", "B", "B", "B", "B", "B", "B", "B", "B", "B", "B", "B", "B", "B", "B", "B", "In", "In", "In", "In", "In", "In", "In", "In", "In", "In", "In", "In", "In", "In", "In", "In", "In", "In", "In", "In", "In", "In", "In", "In", "In", "In", "In", "In", "In", "In", "In", "In"], "positions_angstrom": [[0.001, -10.625, 5.5], [1.534, -7.968, 5.5], [-1.533, -7.968, 5.5], [-3.067, -10.625, 5.5], [0.001, -5.312, 5.5], [-3.067, -5.312, 5.5], [-4.601, -7.968, 5.5], [-1.533, -2.655, 5.5], [-1.533, -13.281, 5.5], [-3.069, -8.853, 7.184], [-1.536, -6.196, 7.184], [-4.603, -6.196, 7.184], [-0.002, -3.54, 7.184], [-3.069, -3.54, 7.184], [-1.536, -11.509, 7.184], [3.066, -8.853, 7.184], [-0.002, -8.853, 7.184], [1.532, -6.196, 7.184], [-1.531, -9.741, 7.185], [0.003, -7.085, 7.185], [-3.065, -7.085, 7.185], [1.536, -4.428, 7.185], [-1.531, -4.428, 7.185], [-4.599, -4.428, 7.185], [0.003, -1.772, 7.185], [1.536, -9.741, 7.185], [3.07, -7.085, 7.185], [-0.0, -10.626, 8.928], [1.534, -7.97, 8.928], [-1.534, -7.97, 8.928], [3.068, -5.313, 8.928], [-0.0, -5.313, 8.928], [-3.068, -5.313, 8.928], [1.534, -2.656, 8.928], [-1.534, -2.656, 8.928], [0.0, 0.0, 8.928], [-3.068, -8.859, 10.642], [-1.534, -6.2, 10.639], [-4.601, -6.202, 10.636], [0.001, -3.545, 10.643], [-3.067, -3.544, 10.637], [-1.534, -11.514, 10.638], [3.068, -8.858, 10.638], [-0.0, -8.857, 10.636], [1.533, -6.201, 10.644], [-1.532, -9.743, 10.642], [0.002, -7.088, 10.642], [-3.066, -7.087, 10.639], [1.535, -4.431, 10.636], [-1.533, -4.43, 10.637], [-4.6, -4.43, 10.634], [0.0, -1.774, 10.637], [1.533, -9.743, 10.643], [3.067, -7.088, 10.64], [0.003, -10.63, 12.37], [1.536, -7.972, 12.379], [-1.539, -7.968, 12.373], [-3.061, -10.635, 12.372], [-0.004, -5.318, 12.376], [-3.07, -5.318, 12.355], [-4.6, -7.975, 12.368], [-1.536, -2.66, 12.372], [-6.131, -5.313, 12.348], [-3.061, -8.868, 14.055], [-1.527, -6.208, 14.104], [-4.601, -6.208, 14.094], [0.007, -3.543, 14.044], [-3.062, -3.533, 14.081], [-1.527, -11.51, 14.109], [3.054, -8.868, 14.087], [-0.004, -8.862, 14.102], [1.529, -6.203, 14.057], [-1.537, -9.74, 14.048], [0.003, -7.088, 14.056], [-3.066, -7.096, 14.114], [1.536, -4.433, 14.096], [-1.52, -4.427, 14.089], [-4.593, -4.432, 14.092], [-0.002, -1.793, 14.073], [1.525, -9.748, 14.053], [3.064, -7.086, 14.106], [-3.505, -8.259, 16.361], [-3.975, -11.373, 16.363], [-1.568, -13.463, 15.964], [-6.718, -12.538, 16.37], [-4.257, -15.039, 16.389], [-1.795, -17.039, 16.382], [-1.058, -10.313, 16.361], [-4.577, -18.419, 16.03], [-1.302, -9.51, 19.393], [-1.699, -12.849, 18.997], [0.738, -15.122, 19.221], [-4.581, -13.766, 19.213], [-2.142, -16.126, 19.32], [-4.196, -10.484, 19.362], [-4.995, -17.174, 19.075], [-2.503, -19.437, 19.269], [-1.961, -7.747, 22.028], [-2.344, -11.068, 22.028], [0.148, -13.392, 22.028], [-5.22, -12.064, 22.028], [-2.728, -14.388, 22.028], [-0.236, -16.713, 22.028], [-5.604, -15.385, 22.028], [-3.111, -17.709, 22.028], [-2.979, -9.369, 24.727], [-3.363, -12.69, 24.727], [-0.87, -15.014, 24.727], [-6.238, -13.686, 24.727], [-3.746, -16.01, 24.727], [-1.254, -18.335, 24.727], [-0.487, -11.693, 24.727], [-4.13, -19.331, 24.727]]}, "structure_relaxed_by_DFT": {"cell_angstrom": [[-6.135, -5.313, 0.0], [4.601, -7.97, 0.0], [0.0, 0.0, 30.227]], "elements": ["Mg", "Mg", "Mg", "Mg", "Mg", "Mg", "Mg", "Mg", "Mg", "B", "B", "B", "B", "B", "B", "B", "B", "B", "B", "B", "B", "B", "B", "B", "B", "B", "B", "Mg", "Mg", "Mg", "Mg", "Mg", "Mg", "Mg", "Mg", "Mg", "B", "B", "B", "B", "B", "B", "B", "B", "B", "B", "B", "B", "B", "B", "B", "B", "B", "B", "Mg", "Mg", "Mg", "Mg", "Mg", "Mg", "Mg", "Mg", "Mg", "B", "B", "B", "B", "B", "B", "B", "B", "B", "B", "B", "B", "B", "B", "B", "B", "B", "B", "In", "In", "In", "In", "In", "In", "In", "In", "In", "In", "In", "In", "In", "In", "In", "In", "In", "In", "In", "In", "In", "In", "In", "In", "In", "In", "In", "In", "In", "In", "In", "In"], "positions_angstrom": [[0.001, -10.625, 5.5], [1.534, -7.968, 5.5], [-1.533, -7.968, 5.5], [-3.067, -10.625, 5.5], [0.001, -5.312, 5.5], [-3.067, -5.312, 5.5], [-4.601, -7.968, 5.5], [-1.533, -2.655, 5.5], [-1.533, -13.281, 5.5], [-3.069, -8.853, 7.184], [-1.536, -6.196, 7.184], [-4.603, -6.196, 7.184], [-0.002, -3.54, 7.184], [-3.069, -3.54, 7.184], [-1.536, -11.509, 7.184], [3.066, -8.853, 7.184], [-0.002, -8.853, 7.184], [1.532, -6.196, 7.184], [-1.531, -9.741, 7.185], [0.003, -7.085, 7.185], [-3.065, -7.085, 7.185], [1.536, -4.428, 7.185], [-1.531, -4.428, 7.185], [-4.599, -4.428, 7.185], [0.003, -1.772, 7.185], [1.536, -9.741, 7.185], [3.07, -7.085, 7.185], [0.0, -10.626, 8.928], [1.534, -7.97, 8.928], [-1.534, -7.97, 8.928], [3.068, -5.313, 8.928], [0.0, -5.313, 8.928], [-3.068, -5.313, 8.928], [1.534, -2.656, 8.928], [-1.534, -2.656, 8.928], [0.0, 0.0, 8.928], [-3.07, -8.855, 10.665], [-1.537, -6.197, 10.668], [-4.604, -6.197, 10.672], [-0.003, -3.542, 10.665], [-3.069, -3.54, 10.665], [-1.536, -11.51, 10.667], [3.063, -8.854, 10.668], [-0.002, -8.853, 10.666], [1.529, -6.198, 10.665], [-1.536, -9.727, 10.664], [0.0, -7.072, 10.666], [-3.068, -7.072, 10.668], [1.532, -4.415, 10.668], [-1.534, -4.414, 10.666], [-4.603, -4.414, 10.666], [-0.002, -1.76, 10.669], [1.532, -9.727, 10.665], [3.065, -7.073, 10.669], [-0.001, -10.611, 12.411], [1.529, -7.951, 12.42], [-1.546, -7.954, 12.415], [-3.063, -10.615, 12.413], [-0.004, -5.302, 12.42], [-3.072, -5.298, 12.399], [-4.61, -7.957, 12.414], [-1.538, -2.641, 12.42], [-6.139, -5.301, 12.398], [-3.087, -8.826, 14.122], [-1.553, -6.165, 14.151], [-4.623, -6.171, 14.157], [-0.013, -3.515, 14.114], [-3.091, -3.502, 14.122], [-1.552, -11.472, 14.16], [3.038, -8.823, 14.144], [-0.027, -8.819, 14.148], [1.514, -6.161, 14.113], [-1.523, -9.732, 14.103], [-0.0, -7.078, 14.123], [-3.059, -7.078, 14.147], [1.548, -4.425, 14.141], [-1.518, -4.411, 14.138], [-4.586, -4.414, 14.146], [0.008, -1.767, 14.155], [1.534, -9.728, 14.114], [3.07, -7.073, 14.153], [-3.569, -8.076, 16.414], [-4.042, -11.224, 16.414], [-1.586, -13.383, 16.094], [-6.794, -12.328, 16.456], [-4.38, -14.754, 16.478], [-1.891, -16.747, 16.458], [-1.144, -10.152, 16.433], [-4.606, -18.224, 16.131], [-1.237, -9.714, 19.488], [-1.611, -13.132, 19.201], [0.816, -15.366, 19.424], [-4.547, -13.907, 19.449], [-2.117, -16.331, 19.49], [-4.13, -10.674, 19.465], [-4.958, -17.292, 19.126], [-2.466, -19.581, 19.466], [-1.925, -7.802, 22.203], [-2.309, -11.122, 22.203], [0.184, -13.447, 22.203], [-5.185, -12.119, 22.203], [-2.692, -14.443, 22.203], [-0.2, -16.768, 22.203], [-5.568, -15.439, 22.203], [-3.076, -17.764, 22.203], [-2.944, -9.424, 24.902], [-3.327, -12.744, 24.902], [-0.835, -15.069, 24.902], [-6.203, -13.74, 24.902], [-3.71, -16.065, 24.902], [-1.218, -18.389, 24.902], [-0.451, -11.748, 24.902], [-4.094, -19.386, 24.902]]}, "work_of_adhesion_is_capped": "The calculated work to part is larger than the metal's own work of cohesion, so the work of adhesion is the latter. The work to part is the interface's, and a margin of under about 0.1 J/m² doesn't settle which would break first.", "run_times": ["search of a film's placings with PET-MAD (113 atoms): 50 s on 16 vCPUs (Intel Xeon).", "r²SCAN+rVV10 relaxation of a slab, 5 runs (32 to 113 atoms): 26 to 438 s each on 16 vCPUs (AMD EPYC, Intel Xeon)."]}